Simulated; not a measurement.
{"formula": "Bi2Sn3Te6", "space_group": "R3m", "property": "relaxed structure and formation energy", "method": {"name": "r²SCAN+rVV10", "program": "dft", "known_error": "On layered crystals in our tests, it missed measured formation enthalpies by 0.08 eV per atom and volumes by 1.9% on average. Its competing phases and elements may have used any of our builds. Put on one zero, their energies agreed within 0.13 meV per atom in nine of ten, but about one magnetic run in fifty ended in another state."}, "notes": ["A learned potential took the relaxation's first steps, and DFT finished it. No distortion of lower symmetry was looked for, except any that an order of spins or orbitals brings, so the crystal may be unstable against one.", "The values with spin–orbit coupling rest on a further run, with no atom moved. All the others leave it out. In our tests on four compounds of Pb, formation energies lay 0.12 eV per atom below measured enthalpies on average without the coupling, and 0.03 below with it.", "The hull is built from a list of measured and predicted phases of these elements, in the same method. Most of those were relaxed by a learned potential and then loosely by DFT, which in a few left the potential's cell as it was.", "Without spin–orbit coupling, which lowers free atoms of Tl, Pb, Bi and Po, the cohesive energy is too high.", "A label such as Bi1 counts that element's sites, in the structure's order.", "The formation energy is relative to rhombohedral Bi, grey Sn and trigonal Te."], "caution": "Some of these results are doubtful; see the notes after them.", "values": {"formation_energy_eV_per_atom": -0.251, "energy_above_hull_meV_per_atom": 30, "cohesive_energy_eV_per_atom": 3.02, "band_gap_eV": 0.0, "states_at_fermi_level_per_eV_per_atom": 0.1, "unenhanced_sommerfeld_coefficient_mJ_per_K2_per_mol_of_atoms": 0.24, "density_g_per_cm3": 6.92, "volume_Å3_per_atom": 33.6, "magnetic_order": "none", "formation_energy_with_spin_orbit_eV_per_atom": -0.228, "band_gap_with_spin_orbit_eV": 0.0, "states_at_fermi_level_with_spin_orbit_per_eV_per_atom": 0.09, "dimensions_of_bonding": 2, "is_polar": true, "nearest_neighbours_Å": {"Sn–Te": 2.97, "Bi–Te": 3.07}, "neighbours": {"Bi1 and Bi2": "6 Te at 3.07 to 3.27 Å [BiTe₆ octahedron, angles 85 to 92°]", "Sn1, Sn2 and Sn3": "6 Te (3 at 2.97 to 2.99 and 3 at 3.41 to 3.46 Å)", "Te1": "6 Sn (3 at 2.99 and 3 at 3.46 Å)", "Te2 and Te5": "3 Sn at 2.97 Å", "Te3 and Te6": "3 Bi at 3.07 to 3.09 Å and 3 Sn at 3.41 to 3.44 Å", "Te4": "6 Bi (3 at 3.23 and 3 at 3.27 Å)"}, "lowest_mixture_of_other_formulas": [{"formula": "Bi2SnTe4", "space_group": "R-3m", "share_of_atoms": 0.636, "formation_energy_eV_per_atom": -0.279, "structure_is_from": "the Materials Project"}, {"formula": "SnTe", "space_group": "Fm-3m", "share_of_atoms": 0.364, "formation_energy_eV_per_atom": -0.283, "structure_is_from": "the Materials Project"}], "energy_above_that_mixture_meV_per_atom": 30}, "structure": {"cell": {"a": 4.404, "c": 66.009}, "sites": [["Bi", "3a", 0, 0, 0], ["Bi", "3a", 0, 0, 0.2721], ["Sn", "3a", 0, 0, 0.4535], ["Sn", "3a", 0, 0, 0.5444], ["Sn", "3a", 0, 0, 0.7275], ["Te", "3a", 0, 0, 0.0846], ["Te", "3a", 0, 0, 0.188], ["Te", "3a", 0, 0, 0.3598], ["Te", "3a", 0, 0, 0.6365], ["Te", "3a", 0, 0, 0.8101], ["Te", "3a", 0, 0, 0.9128]], "relaxed_in": "r²SCAN+rVV10", "before_relaxation": {"source": "a calculated one from the Alexandria database", "space_group": "R3m", "cell": {"a": 4.463, "c": 66.574}, "sites": [["Bi", "3a", 0, 0, 0], ["Bi", "3a", 0, 0, 0.2724], ["Sn", "3a", 0, 0, 0.4541], ["Sn", "3a", 0, 0, 0.5443], ["Sn", "3a", 0, 0, 0.7278], ["Te", "3a", 0, 0, 0.0849], ["Te", "3a", 0, 0, 0.1878], ["Te", "3a", 0, 0, 0.3595], ["Te", "3a", 0, 0, 0.6366], ["Te", "3a", 0, 0, 0.8107], ["Te", "3a", 0, 0, 0.9132]]}}, "notes_on_the_results": {"notes": ["The states at the Fermi level are averaged over about 0.1 eV. Its bands overlap so little that this average may be what gives it most of them, so they and the Sommerfeld coefficient are only rough.", "Through its 6 Te, each Bi shares edges with 9 Bi and 3 Sn, and corners with 3 Bi (Bi–Te–Bi 179°) and 3 Sn. Through its 6 Te, Sn1 shares edges with 9 Sn, and corners with 3 Sn (Sn–Te–Sn 169°). Through its 6 Te, Sn2 shares edges with 3 Bi and 6 Sn, and corners with 3 Bi. Through its 6 Te, Sn3 shares edges with 3 Bi and 9 Sn, and corners with 3 Bi and 3 Sn (Sn–Te–Sn 169°).", "The strongest bonds, judged by their lengths, form layers, and the shortest contact between those is Sn–Te at 3.46 Å.", "Another structure of this formula, one built by analogy with a form of Pb₃Bi₂Te₆, in space group R-3m, lies 27 meV per atom below the crystal. That structure has a formation energy of −0.278 eV per atom and 32.9 Å³ per atom, and is listed with 11 atoms in its primitive cell. On its own mesh of k-points, that structure's gap is 0.7 eV in r²SCAN+rVV10 (a full calculation, which looks between those k-points, may find it up to 1 eV narrower, or closed).", "No moments survive from a start with parallel spins.", "It has no gap, as the valence and conduction bands overlap, by at least 0.15 eV.", "With spin–orbit coupling it has no gap, as the valence and conduction bands touch. Without it there is none, as they overlap by at least 0.15 eV.", "Its bands, in r²SCAN+rVV10, touch or overlap only slightly, and that functional can close a real gap."]}, "run_times": {"relaxation_and_ground_state": ["The learned potential PET-MAD, first guess at the structure, which DFT may not use (11 atoms): 14 s on 4 vCPUs (AMD EPYC).", "r²SCAN+rVV10 single point, 2 runs (11 atoms): 16 s (121 k-points, light settings) and 18 s (25 k-points, spin-polarised) on 4 vCPUs (AMD EPYC).", "r²SCAN+rVV10 single point (11 atoms, 121 k-points, spin-polarised, light settings): 10 s on 16 vCPUs (AMD EPYC).", "r²SCAN+rVV10 relaxation, 3 runs (11 atoms): from 13 s (49 k-points, 9 steps) to 18 s (169 k-points, 6 steps) on 16 vCPUs (AMD EPYC), summing to 44 s.", "r²SCAN+rVV10 single point with band energies, 4 runs (11 atoms, 169 k-points): from 14 s (bands at 56 k-points) to 61 s (bands at 270 k-points) on 16 vCPUs (AMD EPYC), summing to 1.9 min.", "r²SCAN+rVV10 single point with density of states (11 atoms, 49 k-points, 392-point k-mesh for the density of states): 23 s on 16 vCPUs (AMD EPYC).", "r²SCAN+rVV10+SOC single point with density of states (11 atoms, 49 k-points, 392-point k-mesh for the density of states): 2.0 min on 16 vCPUs (AMD EPYC).", "r²SCAN+rVV10+SOC single point with band energies (11 atoms, 49 k-points, bands at 11 k-points): 22 s on 16 vCPUs (AMD EPYC).", "Together these used 91 vCPU-minutes."]}}